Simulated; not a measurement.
{"series": "Ions by the loss of I from MMe2I, in the gas", "what_changes": "the central atom, M", "about": "These values are gathered from the members' own records, and the series may have further members that aren't given here. A pair of members is compared in the methods that have both. The methods disagree on it if two put it in opposite orders, each by more than any stated margin, and it's otherwise too close to tell if one is within that margin. Signs are counted likewise. A percentage is null where the mean size is within the margin. Agreement between methods doesn't show that they're right.", "quantities": [{"quantity": "the threshold at 0 K of dissociative attachment, with the electron on what is lost, in eV", "methods_and_checks": ["A threshold is the least energy that an electron has to bring for the parts at rest, with no barrier or resonance calculated, and a negative one means that the step gives out energy. Single points in PySCF, in a triple-zeta basis with diffuse functions (quadruple zeta for CCSD(T)), on ωB97X-D3(BJ) structures, with a shared spin–orbit shift and, unless the value is vertical, zero-point energy. A member may never have been made. Each ion has the lowest form that any start reached. Other isomers weren't searched for, and may lie lower. Thresholds of attachment aren't checked against measurements."], "members": [{"member": "e⁻ + BMe2I → BMe2 + I⁻", "ωB97M-V": 0.76, "PBE0-D3(BJ)": 0.72, "r²SCAN-D4": 0.58, "B2GP-PLYP-D3(BJ)": 0.74, "CCSD(T)": 0.72}, {"member": "e⁻ + AlMe2I → AlMe2 + I⁻", "ωB97M-V": 0.85, "PBE0-D3(BJ)": 0.74, "r²SCAN-D4": 0.7, "B2GP-PLYP-D3(BJ)": 0.85, "CCSD(T)": 0.8}, {"member": "e⁻ + GaMe2I → GaMe2 + I⁻", "ωB97M-V": 0.43, "PBE0-D3(BJ)": 0.47, "r²SCAN-D4": 0.41, "B2GP-PLYP-D3(BJ)": 0.56, "CCSD(T)": 0.48}, {"member": "e⁻ + InMe2I → InMe2 + I⁻", "ωB97M-V": 0.21, "PBE0-D3(BJ)": 0.22, "r²SCAN-D4": 0.15, "B2GP-PLYP-D3(BJ)": 0.32, "CCSD(T)": 0.22}, {"member": "e⁻ + SiMe2I → SiMe2 + I⁻", "ωB97M-V": -0.77, "PBE0-D3(BJ)": -0.37, "r²SCAN-D4": -0.33, "B2GP-PLYP-D3(BJ)": -0.49, "CCSD(T)": -0.69}, {"member": "e⁻ + GeMe2I → GeMe2 + I⁻", "note": "GeMe2 keeps 1 imaginary mode, of up to 65i cm⁻¹, which pushing the atoms that way didn't remove.", "ωB97M-V": -1.14, "PBE0-D3(BJ)": -0.88, "r²SCAN-D4": -0.86, "B2GP-PLYP-D3(BJ)": -0.94, "CCSD(T)": -1.1}, {"member": "e⁻ + SnMe2I → SnMe2 + I⁻", "ωB97M-V": -1.17, "PBE0-D3(BJ)": -1.0, "r²SCAN-D4": -0.98, "B2GP-PLYP-D3(BJ)": -1.05, "CCSD(T)": -1.19}], "agreement": {"margin": 0.05, "all methods": {"on_each_member's_sign": {"agree": 7, "disagree": 0}, "on_each_pair's_order": {"agree": 19, "disagree": 0, "too_close_to_tell": 2}}, "PBE0-D3(BJ) against ωB97M-V": {"on_each_member's_sign": {"agree": 7, "disagree": 0}, "on_each_pair's_order": {"agree": 19, "disagree": 0, "too_close_to_tell": 2}, "mean_difference": 0.104, "mean_absolute_difference_as_percent_of_the_mean_size": 19.3, "mean_absolute_difference_in_changes_between_members_as_percent_of_their_mean_size": 20.7}, "r²SCAN-D4 against ωB97M-V": {"on_each_member's_sign": {"agree": 7, "disagree": 0}, "on_each_pair's_order": {"agree": 20, "disagree": 0, "too_close_to_tell": 1}, "mean_difference": 0.0714, "mean_absolute_difference_as_percent_of_the_mean_size": 24.8, "mean_absolute_difference_in_changes_between_members_as_percent_of_their_mean_size": 26.9}, "B2GP-PLYP-D3(BJ) against ωB97M-V": {"on_each_member's_sign": {"agree": 7, "disagree": 0}, "on_each_pair's_order": {"agree": 20, "disagree": 0, "too_close_to_tell": 1}, "mean_difference": 0.117, "mean_absolute_difference_as_percent_of_the_mean_size": 16.1, "mean_absolute_difference_in_changes_between_members_as_percent_of_their_mean_size": 11.9}, "CCSD(T) against ωB97M-V": {"on_each_member's_sign": {"agree": 7, "disagree": 0}, "on_each_pair's_order": {"agree": 20, "disagree": 0, "too_close_to_tell": 1}, "mean_difference": 0.01, "mean_absolute_difference_as_percent_of_the_mean_size": 5.4, "mean_absolute_difference_in_changes_between_members_as_percent_of_their_mean_size": 5.7}}}, {"quantity": "the threshold at 0 K of dissociative ionisation, in eV", "methods_and_checks": ["A threshold is the least energy that an electron has to bring for the parts at rest, with no barrier or resonance calculated, and a negative one means that the step gives out energy. Single points in PySCF, in a triple-zeta basis with diffuse functions (quadruple zeta for CCSD(T)), on ωB97X-D3(BJ) structures, with a shared spin–orbit shift and, unless the value is vertical, zero-point energy. A member may never have been made. Each ion has the lowest form that any start reached. Other isomers weren't searched for, and may lie lower. The check that follows covers only the members that are marked as within it. On 16 measured thresholds of dissociative ionisation (of halomethanes, three hydrides and three carbonyls), ωB97M-V is off by a mean of 0.25 eV (2.1%), which passes the limit of 3% that was set beforehand, as do its trends."], "members": [{"member": "e⁻ + BMe2I → BMe2⁺ + I + 2 e⁻", "ωB97M-V": 9.55, "PBE0-D3(BJ)": 9.76, "r²SCAN-D4": 9.7, "B2GP-PLYP-D3(BJ)": 9.65, "CCSD(T)": 9.72}, {"member": "e⁻ + AlMe2I → AlMe2⁺ + I + 2 e⁻", "ωB97M-V": 9.77, "PBE0-D3(BJ)": 9.91, "r²SCAN-D4": 9.96, "B2GP-PLYP-D3(BJ)": 9.87, "CCSD(T)": 9.9}, {"member": "e⁻ + GaMe2I → GaMe2⁺ + I + 2 e⁻", "ωB97M-V": 9.24, "PBE0-D3(BJ)": 9.35, "r²SCAN-D4": 9.42, "B2GP-PLYP-D3(BJ)": 9.35, "CCSD(T)": 9.37}, {"member": "e⁻ + InMe2I → InMe2⁺ + I + 2 e⁻", "ωB97M-V": 8.95, "PBE0-D3(BJ)": 9.0, "r²SCAN-D4": 9.05, "B2GP-PLYP-D3(BJ)": 9.02, "CCSD(T)": 9.01}, {"member": "e⁻ + SiMe2I → SiMe2⁺ + I + 2 e⁻", "ωB97M-V": 9.9, "PBE0-D3(BJ)": 10.16, "r²SCAN-D4": 10.16, "B2GP-PLYP-D3(BJ)": 10.06, "CCSD(T)": 10.09}, {"member": "e⁻ + GeMe2I → GeMe2⁺ + I + 2 e⁻", "ωB97M-V": 9.62, "PBE0-D3(BJ)": 9.82, "r²SCAN-D4": 9.87, "B2GP-PLYP-D3(BJ)": 9.78, "CCSD(T)": 9.79}, {"member": "e⁻ + SnMe2I → SnMe2⁺ + I + 2 e⁻", "ωB97M-V": 9.41, "PBE0-D3(BJ)": 9.54, "r²SCAN-D4": 9.58, "B2GP-PLYP-D3(BJ)": 9.52, "CCSD(T)": 9.51}], "agreement": {"margin": 0.05, "all methods": {"on_each_member's_sign": {"agree": 7, "disagree": 0}, "on_each_pair's_order": {"agree": 21, "disagree": 0}}, "PBE0-D3(BJ) against ωB97M-V": {"on_each_member's_sign": {"agree": 7, "disagree": 0}, "on_each_pair's_order": {"agree": 21, "disagree": 0}, "mean_difference": 0.157, "mean_absolute_difference_as_percent_of_the_mean_size": 1.7, "mean_absolute_difference_in_changes_between_members_as_percent_of_their_mean_size": 21.8}, "r²SCAN-D4 against ωB97M-V": {"on_each_member's_sign": {"agree": 7, "disagree": 0}, "on_each_pair's_order": {"agree": 21, "disagree": 0}, "mean_difference": 0.186, "mean_absolute_difference_as_percent_of_the_mean_size": 2.0, "mean_absolute_difference_in_changes_between_members_as_percent_of_their_mean_size": 17.0}, "B2GP-PLYP-D3(BJ) against ωB97M-V": {"on_each_member's_sign": {"agree": 7, "disagree": 0}, "on_each_pair's_order": {"agree": 21, "disagree": 0}, "mean_difference": 0.116, "mean_absolute_difference_as_percent_of_the_mean_size": 1.2, "mean_absolute_difference_in_changes_between_members_as_percent_of_their_mean_size": 9.7}, "CCSD(T) against ωB97M-V": {"on_each_member's_sign": {"agree": 7, "disagree": 0}, "on_each_pair's_order": {"agree": 21, "disagree": 0}, "mean_difference": 0.136, "mean_absolute_difference_as_percent_of_the_mean_size": 1.4, "mean_absolute_difference_in_changes_between_members_as_percent_of_their_mean_size": 13.8}}}, {"quantity": "the threshold at 0 K of dissociative attachment, with the electron on what remains, in eV", "methods_and_checks": ["A threshold is the least energy that an electron has to bring for the parts at rest, with no barrier or resonance calculated, and a negative one means that the step gives out energy. Single points in PySCF, in a triple-zeta basis with diffuse functions (quadruple zeta for CCSD(T)), on ωB97X-D3(BJ) structures, with a shared spin–orbit shift and, unless the value is vertical, zero-point energy. A member may never have been made. Each ion has the lowest form that any start reached. Other isomers weren't searched for, and may lie lower. Thresholds of attachment aren't checked against measurements."], "members": [{"member": "e⁻ + BMe2I → BMe2⁻ + I", "ωB97M-V": 3.63, "PBE0-D3(BJ)": 3.8, "r²SCAN-D4": 3.74, "B2GP-PLYP-D3(BJ)": 3.7, "CCSD(T)": 3.49}, {"member": "e⁻ + AlMe2I → AlMe2⁻ + I", "ωB97M-V": 2.85, "PBE0-D3(BJ)": 2.94, "r²SCAN-D4": 2.98, "B2GP-PLYP-D3(BJ)": 2.96, "CCSD(T)": 2.75}, {"member": "e⁻ + GaMe2I → GaMe2⁻ + I", "ωB97M-V": 2.38, "PBE0-D3(BJ)": 2.56, "r²SCAN-D4": 2.53, "B2GP-PLYP-D3(BJ)": 2.54, "CCSD(T)": 2.37}, {"member": "e⁻ + InMe2I → InMe2⁻ + I", "ωB97M-V": 1.9, "PBE0-D3(BJ)": 2.04, "r²SCAN-D4": 1.98, "B2GP-PLYP-D3(BJ)": 2.0, "CCSD(T)": 1.83}, {"member": "e⁻ + SiMe2I → SiMe2⁻ + I", "ωB97M-V": 1.84, "PBE0-D3(BJ)": 2.05, "r²SCAN-D4": 2.02, "B2GP-PLYP-D3(BJ)": 2.01, "CCSD(T)": 1.8}, {"member": "e⁻ + GeMe2I → GeMe2⁻ + I", "ωB97M-V": 1.32, "PBE0-D3(BJ)": 1.51, "r²SCAN-D4": 1.45, "B2GP-PLYP-D3(BJ)": 1.48, "CCSD(T)": 1.3}, {"member": "e⁻ + SnMe2I → SnMe2⁻ + I", "ωB97M-V": 1.04, "PBE0-D3(BJ)": 1.19, "r²SCAN-D4": 1.14, "B2GP-PLYP-D3(BJ)": 1.15, "CCSD(T)": 0.99}], "agreement": {"margin": 0.05, "all methods": {"on_each_member's_sign": {"agree": 7, "disagree": 0}, "on_each_pair's_order": {"agree": 20, "disagree": 0, "too_close_to_tell": 1}}, "PBE0-D3(BJ) against ωB97M-V": {"on_each_member's_sign": {"agree": 7, "disagree": 0}, "on_each_pair's_order": {"agree": 20, "disagree": 0, "too_close_to_tell": 1}, "mean_difference": 0.161, "mean_absolute_difference_as_percent_of_the_mean_size": 7.6, "mean_absolute_difference_in_changes_between_members_as_percent_of_their_mean_size": 4.3}, "r²SCAN-D4 against ωB97M-V": {"on_each_member's_sign": {"agree": 7, "disagree": 0}, "on_each_pair's_order": {"agree": 20, "disagree": 0, "too_close_to_tell": 1}, "mean_difference": 0.126, "mean_absolute_difference_as_percent_of_the_mean_size": 5.9, "mean_absolute_difference_in_changes_between_members_as_percent_of_their_mean_size": 3.7}, "B2GP-PLYP-D3(BJ) against ωB97M-V": {"on_each_member's_sign": {"agree": 7, "disagree": 0}, "on_each_pair's_order": {"agree": 20, "disagree": 0, "too_close_to_tell": 1}, "mean_difference": 0.126, "mean_absolute_difference_as_percent_of_the_mean_size": 5.9, "mean_absolute_difference_in_changes_between_members_as_percent_of_their_mean_size": 4.1}, "CCSD(T) against ωB97M-V": {"on_each_member's_sign": {"agree": 7, "disagree": 0}, "on_each_pair's_order": {"agree": 20, "disagree": 0, "too_close_to_tell": 1}, "mean_difference": -0.0614, "mean_absolute_difference_as_percent_of_the_mean_size": 2.9, "mean_absolute_difference_in_changes_between_members_as_percent_of_their_mean_size": 5.1}}}]}